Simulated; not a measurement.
{"formula": "ZnCr2O(PO4)2", "space_group": "Pnma", "property": "Bader charges", "method": {"name": "r²SCAN+U (U = 1 eV on Cr), with Bader's analysis of the density", "program": "our DFT code", "known_error": "In our tests on over 100 crystals, our DFT code's and VASP's mean charges of an element differed by 0.01 e in the median, and by about 0.3 e at most, in perchlorates, where our DFT code's match a calculation with all the electrons."}, "notes": ["Sites are numbered by element in the order of the structure's list, and are given only where an element's atoms differ by 0.05 e or more.", "A Bader charge is not an oxidation state: in a salt it's usually smaller, and in an alloy it also counts how the atoms share the space.", "Our own script averages the atoms' charges, and gives any maximum of the density on a bond between two like atoms of a non-metal or metalloid to those atoms.", "The remaining notes are on the crystal's structure and ground state.", "In our tests on oxides, the gap in r²SCAN with a U missed measured ones by 0.5 eV on average, and was about as often too wide as too narrow.", "r²SCAN+U can choose the wrong magnetic order, or give one to a crystal that really has none."], "caution": "The crystal's structure or ground state is in some doubt; see the notes after the results.", "structure": {"cell": {"a": 13.913, "b": 6.192, "c": 7.206}, "sites": [["Zn", "4c", 0.2195, 0.25, 0.0669], ["Cr", "4a", 0, 0, 0], ["Cr", "4c", 0.1234, 0.25, 0.6413], ["P", "4c", 0.3081, 0.25, 0.6124], ["P", "4c", 0.4261, 0.25, 0.1343], ["O", "4c", 0.0034, 0.25, 0.5085], ["O", "4c", 0.0549, 0.25, 0.8705], ["O", "4c", 0.2354, 0.25, 0.4533], ["O", "4c", 0.2452, 0.25, 0.7906], ["O", "4c", 0.4724, 0.25, 0.3316], ["O", "8d", 0.132, 0.5379, 0.1109], ["O", "8d", 0.1442, 0.5606, 0.6217]], "relaxed_in": "r²SCAN+U (U = 1 eV on Cr)", "starting_structure": "a calculated one from the Materials Project"}, "values": {"mean_charges_e": {"Zn": 1.47, "Cr": 1.94, "P": 3.88, "O": -1.46}, "charges_of_unlike_sites_e": {"P1": 3.86, "P2": 3.91, "O1": -1.52, "O2": -1.21, "O3": -1.49, "O4": -1.47, "O5": -1.48, "O6": -1.48, "O7": -1.49}, "mean_basin_volumes_Å3": {"Zn": 10.4, "Cr": 7.8, "P": 2.7, "O": 13.7}}, "ground_state": {"method": "r²SCAN+U", "program": "our DFT code", "energy_above_hull_meV_per_atom": 49, "magnetic_order": "ferromagnetic", "kind_of_order_is_decided_in_this_method": false}, "notes_on_the_results": {"notes": ["The remaining notes are on the crystal's structure and ground state.", "The magnetic order is undecided, since the lowest states are too close to rank with confidence."]}, "run_times": {"this_property": ["Our DFT code, r²SCAN+U single point with Bader charges (56 atoms, 64 k-points, spin-polarised): 75 s on 16 vCPUs (AMD EPYC)."]}}